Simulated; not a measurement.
{"formula": "Fe2Pd3Pt2", "space_group": "Cmmm", "property": "Bader charges", "method": {"name": "r²SCAN, with Bader's analysis of the density", "program": "our DFT code", "known_error": "In our tests on over 100 crystals, our DFT code's and VASP's mean charges of an element differed by 0.01 e in the median, and by about 0.3 e at most, in perchlorates, where our DFT code's match a calculation with all the electrons."}, "notes": ["Sites are numbered by element in the order of the structure's list, and are given only where an element's atoms differ by 0.05 e or more.", "A Bader charge is not an oxidation state: in a salt it's usually smaller, and in an alloy it also counts how the atoms share the space.", "Our own script averages the atoms' charges, and gives any maximum of the density on a bond between two like atoms of a non-metal or metalloid to those atoms.", "Electrons between the atoms, as in an electride, count as an atom's unless the density has a maximum there.", "The values leave out spin–orbit coupling.", "The remaining notes are on the crystal's structure and ground state.", "r²SCAN puts the magnetic metals Cr, Fe and Co too low in energy beside many of their compounds, so one that has been made can seem unstable, most of all where that element is among its competing phases.", "r²SCAN can give a metal moments that are too large, or that the real one lacks, and can choose the wrong order."], "values": {"mean_charges_e": {"Fe": 0.78, "Pd": -0.22, "Pt": -0.44}, "charges_of_unlike_sites_e": {"Pd1": -0.07, "Pd2": -0.3}, "mean_basin_volumes_Å3": {"Fe": 10.0, "Pd": 15.6, "Pt": 17.6}}, "structure": {"cell": {"a": 2.726, "b": 27.305, "c": 2.74}, "sites": [["Fe", "4i", 0, 0.1409, 0], ["Pd", "2a", 0, 0, 0], ["Pd", "4j", 0, 0.4251, 0.5], ["Pt", "4j", 0, 0.2939, 0.5]], "relaxed_in": "r²SCAN", "starting_structure": "a calculated one from the Alexandria database"}, "ground_state": {"method": "r²SCAN", "program": "our DFT code", "energy_above_hull_meV_per_atom": 55, "magnetic_order": "antiferromagnetic"}, "run_times": {"this_property": ["Our DFT code, r²SCAN single point with Bader charges (14 atoms, 450 k-points, spin-polarised): 64 s on 16 vCPUs (AMD EPYC)."]}}